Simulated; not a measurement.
{"material": "amorphous Si₇₄Sr₂₆ oxide", "family": "silicate glasses and oxynitrides", "design": {"base": "Si", "second": "Sr", "second_percent": 26, "third": null, "third_percent": 0, "fourth": null, "fourth_percent": 0, "nitrogen": 0}, "nominal_atomic_percent": {"O": 63.5, "Si": 27.01, "Sr": 9.49}, "method": "The learned potential PET-MAD-S 1.6 cooled 6 melts of about 100 atoms (starting temperature 3600 to 4400 K) at 80 to 96 K/ps, with its pressure corrected to DFT's, to 45% of their starting temperature, and then to 300 K in a few ps. r²SCAN+rVV10 then relaxed each glass's atoms and volume at 0 K. Springs kept the hot anions from pairing. So fast a quench leaves more disorder than a real glass has, and the composition may really crystallise or unmix. VASP then calculated the cells in r²SCAN+rVV10 at one k-point, without spin. A cell counts as relaxed if no force is over 0.15 eV/Å. A learned potential proposes how the ions follow a strain or a field, and directions in which it slides are pinned. That can leave one cell's modulus a fifth too high. The moduli are Voigt's averages, an upper bound. Neighbours are counted within 1.32 times the cation's usual distance to its three nearest anions, and their means are over the cations. The mean bond length averages each kind of bond's median. The formation energy is from the elements' crystals and molecules, whose runs had their own cutoff and k-meshes, with no correction. The electrons' responses are plain r²SCAN's. The spectrum is of independent electrons on a finer mesh, with the empty bands raised by HSE06's shift. Tauc's line is fitted where α is 30,000 to 200,000 per cm, and no gap is given where it ends well below the cells' lowest transitions. The index is at 633 nm, from ε∞ in a finite field, with that spectrum's dispersion.", "check_against_measurements": {"summary": "Against measurements on dense films and bulk glasses of oxides and oxynitrides, this method's mean error, and its root-mean-square error in a change, were: density 1% low and 5% (45 cases); Young's modulus 18% low and 21% (29 cases); index 1% high and 3% (34 cases); dielectric constant κ 3% low and 37% (76 cases); Tauc gap 13% low and 23% (31 cases, and 1 with no value). Over amorphous materials of all sorts, they were 1% high and 2% for 50 bond lengths, and 1% high and 13% for 53 coordination numbers. No formation energy or thermal conductivity was compared.", "properties": {"density": {"bar": "met", "least_change_taken_as_resolved": "12%"}, "Young's modulus": {"bar": "missed, with an error in a change of 21% (23% among films), against a bar of 11% and 64% for predicting no change", "least_change_taken_as_resolved": "26%"}, "refractive index": {"bar": "missed, with an error in a change of 4.1% among films, against a bar of 3.5% and 19% for predicting no change", "least_change_taken_as_resolved": "7%"}, "dielectric constant κ": {"bar": "missed, with an error in a change of 37% (45% among films), against a bar of 15% and 90% for predicting no change", "least_change_taken_as_resolved": "57%"}, "Tauc gap": {"bar": "missed, with an error in a change of 23%, against a bar of 9% and 39% for predicting no change", "least_change_taken_as_resolved": "26%"}, "mean bond length": {"bar": "missed, with an error in a change of 2.7% among films, against a bar of 2% and 22% for predicting no change", "least_change_taken_as_resolved": "4%"}, "mean coordination number": {"bar": "missed, with an error in a change of 13% (15% among films), against a bar of 10% and 69% for predicting no change", "least_change_taken_as_resolved": "17%"}}}, "density_g_per_cm3": {"mean": 2.969, "standard_error": 0.034, "cells": 6}, "youngs_modulus_gpa": {"mean": 57.656, "standard_error": 2.546, "cells": 6}, "refractive_index": {"mean": 1.561, "standard_error": 0.006, "cells": 4}, "static_dielectric_constant": {"mean": 6.605, "standard_error": 0.161, "cells": 4}, "tauc_gap_ev": {"mean": 6.48, "standard_error": 0.053, "cells": 4}, "mean_coordination": {"mean": 4.63, "standard_error": 0.032, "cells": 6}, "mean_bond_length_angstrom": {"mean": 1.975, "standard_error": 0.011, "cells": 6}, "formation_energy_ev_per_atom": {"mean": -3.074, "standard_error": 0.006, "cells": 6}, "reuss_lower_bound_on_youngs_modulus_gpa": 45.042, "neighbours": {"O": {"Si": {"number": 1.709, "median_distance_angstrom": 1.63}, "Sr": {"number": 0.953, "median_distance_angstrom": 2.594}}, "Si": {"O": {"number": 4.019, "median_distance_angstrom": 1.63}}, "Sr": {"O": {"number": 6.368, "median_distance_angstrom": 2.594}}}, "spectrum": {"note": "Near and below the gap it includes the defect states that so fast a quench leaves.", "photon_energy_ev": [5.5, 6.0, 6.5, 7.0, 7.5, 8.0, 8.5, 9.0, 9.5], "epsilon_2": [0.003, 0.018, 0.052, 0.107, 0.209, 0.358, 0.643, 1.025, 1.415]}, "notes_on_the_results": {"remarks": ["HSE06's highest filled and lowest empty levels at Γ, which may be a defect's, lie 5.23, 5.85, 5.44, 5.44 eV apart in the cells. It puts the six levels on each side of the gap 1.09 eV further apart, on average, than r²SCAN does.", "Tauc's line is fitted to the cells' mean r²SCAN spectrum of independent electrons, raised by that much, where α is 30,000 to 200,000 cm⁻¹. α first reaches 10,000 cm⁻¹ at 6.50 eV and 100,000 cm⁻¹ at 8.25 eV.", "The cells' own indices are 1.545, 1.560, 1.563, 1.575, and those cells' mean density is 2.958 g/cm³."]}, "run_times": ["melt and quench on the learned potential PET-MAD-S 1.6 (with VASP's single points, to correct its pressure), 6 runs (99 to 101 atoms): 3,252 to 3,544 s each on 4 vCPUs (Intel Xeon).", "r²SCAN+rVV10 relaxation in VASP, 6 runs (99 to 101 atoms): 324 to 1,350 s each on 16 vCPUs (AMD EPYC).", "r²SCAN response to a field in VASP, 4 runs (99 to 101 atoms): 1,413 to 1,972 s each on 16 vCPUs (AMD EPYC).", "r²SCAN response to a field in VASP (again, by damped steps, as the Born charges had missed their sum rule), 3 runs (99 to 101 atoms): 1,005 to 2,810 s each on 16 vCPUs (AMD EPYC, Intel Xeon).", "r²SCAN+rVV10 force constants in VASP, 4 runs (99 to 101 atoms): 400 to 746 s each on 16 vCPUs (AMD EPYC, Intel Xeon).", "r²SCAN+rVV10 elastic constants in VASP, 6 runs (99 to 101 atoms): 628 to 1,229 s each on 16 vCPUs (AMD EPYC, Intel Xeon).", "HSE06 levels in VASP, 4 runs (99 to 101 atoms): 130 to 223 s each on 16 vCPUs (AMD EPYC).", "r²SCAN optical spectrum in VASP, 4 runs (99 to 101 atoms): 413 to 569 s each on 16 vCPUs (AMD EPYC, Intel Xeon)."]}